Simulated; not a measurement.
{"formula": "NaNiFeF6", "space_group": "P-31c", "property": "band gap and magnetic moments under pressure", "method": {"name": "r²SCAN+U (U = 2.4 eV on Ni and 2.5 eV on Fe), from cells of slightly less and more volume with the shape and atoms relaxed, at 0 K", "program": "dft", "known_error": "In our tests of r²SCAN on nine mostly stiff crystals without moments, the gap's dE/d ln V was on average 1.0 eV from the measured one and its dE/dP 7 meV per GPa, though a soft crystal's error per GPa can be many times that, and those tests say nothing of a magnet's slopes."}, "notes": ["The remaining notes are on the crystal's structure and ground state.", "In our tests on five chlorides and bromides, the gap in r²SCAN with a U was up to 1.5 eV too narrow. We have tested no fluoride, whose gap may be several eV too narrow.", "r²SCAN+U can choose the wrong magnetic order, or give one to a crystal that really has none."], "caution": "Some of these results are doubtful; see the notes after them.", "structure": {"cell": {"a": 5.208, "c": 9.674}, "sites": [["Na", "2b", 0, 0, 0], ["Ni", "2c", "1/3", "2/3", 0.25], ["Fe", "2d", "2/3", "1/3", 0.25], ["F", "12i", 0.0092, 0.365, 0.6403]], "relaxed_in": "r²SCAN+U (U = 2.4 eV on Ni and 2.5 eV on Fe)", "starting_structure": "a calculated one from the Alexandria database"}, "values": {"gap_slope_with_pressure_meV_per_GPa": -8.2, "gap_slope_with_log_volume_eV": 0.34, "least_direct_gap_slope_with_log_volume_eV": 0.29, "log_moment_slope_with_log_volume": 0.0, "hydrostatic_bulk_modulus_GPa": 41.5}, "ground_state": {"method": "r²SCAN+U", "program": "dft", "energy_above_hull_meV_per_atom": 14, "band_gap_eV": 3.48, "magnetic_order": "antiferromagnetic", "kind_of_order_is_decided_in_this_method": false}, "notes_on_the_results": {"notes": ["With 2% less and more volume (steps of 0.02 in ln V), and the shape and atoms relaxed, in the same magnetic order, the pressure changes by +0.88 and −0.78 GPa, which is a bulk modulus of 41.5 GPa. Each 1% of volume changes a by 0.12% and c by 0.77%.", "The r²SCAN+U gap changes by −8 meV when squeezed and by +6 meV when stretched, so dE/d ln V is 0.34 eV and dE/dP is −8.2 meV per GPa.", "The least direct gap changes by −7 meV when squeezed and by +5 meV when stretched, so its dE/d ln V is 0.29 eV and its dE/dP is −7.0 meV per GPa.", "The integral of the spin density's size, which is 0.78 μB per atom, changes by −0.01% when squeezed and by +0.01% when stretched, so d ln m/d ln V is 0.00.", "A slope of under 1 eV in the volume is within the method's error, so even its sign is unsure.", "The remaining notes are on the crystal's structure and ground state.", "The magnetic order is undecided, since the lowest states are too close to rank with confidence."]}, "run_times": {"this_property": ["r²SCAN+U relaxation in a fixed cell, 5 runs (18 atoms, 196 k-points, spin-polarised): from 16 s (1 step) to 75 s (3 steps) on 16 vCPUs (Intel Xeon), summing to 3.5 min.", "r²SCAN+U single point with band energies, 3 runs (18 atoms, 196 k-points, bands at 30 k-points, spin-polarised): 19 to 26 s each on 16 vCPUs (Intel Xeon), summing to 70 s.", "Together these used 74 vCPU-minutes."]}}